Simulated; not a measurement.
{"title": "On α-AlF₃(01-12) at its sixfold site, one Al atom takes 1 NMe₃", "sort": "ligand addition", "process": "A model of a step in thermal atomic layer etching. Materials and reagents are varied systematically, so this pair needn't be a known or workable etch.", "surface": "α-AlF₃(01-12) at its sixfold site. The reacting atom is one of the top Al atoms, chosen for its bonds to F. It starts with 6 F as neighbours, of which 1 F is terminal.", "notation": "Each energy is that of its equation's right side less the left, so it's negative where energy is released. What isn't in square brackets is a gas. NMe₃ is trimethylamine.", "series": [{"series": "On fluorides and fluorinated surfaces, a metal atom takes 1 NMe₃", "what_changes": "the surface", "here": "α-AlF₃(01-12) at its sixfold site"}, {"series": "On surfaces of AlF₃, a metal atom takes 1 NMe₃", "what_changes": "the face or the site", "here": "α-AlF₃(01-12) at its sixfold site"}, {"series": "On α-AlF₃(01-12) at its sixfold site, one Al atom takes 1 of a neutral base", "what_changes": "the ligand", "here": "NMe₃"}, {"series": "On α-AlF₃(01-12) at its sixfold site, one Al atom takes one NMe₃ after another", "what_changes": "their number", "here": 1}], "method": {"slab": "The slab was cut from the crystal, at r²SCAN+rVV10's lattice, as a stoichiometric and nonpolar one whose ending the learned potential PET-MAD chose. Both its sides were relaxed in r²SCAN+rVV10 before its lowest atoms were held. For this record DFT relaxed all but the 56 held atoms of the slab's 192 (Al₄₈F₁₄₄), in a periodic cell of 13.87 by 13.87 Å at 88° (1.92 nm²) that is 30 Å high.", "dft": "Plane-wave PAW DFT in our DFT code, with a cutoff of 570 eV (around which the plane waves fade out), the Γ point alone, Gaussian smearing of 0.02 eV and a dipole correction. Each gas is one molecule in a box, at the same cutoff. Structures were converged on r²SCAN+rVV10's own forces, to 0.03 eV/Å unless a doubt says otherwise, by our optimiser, in which a learned potential only chooses the next point. Each energy is then a single point with a search for lower electronic states, magnetic ones included. The values in HSE06-D3(BJ), rev-vdW-DF2, RPBE and ωB97M-V are such single points on r²SCAN+rVV10's structures, and not those methods' own minima or saddles. RPBE has no dispersion term, so can put a state that dispersion binds, as it does a large adsorbed molecule, far too high.", "search": "Each changed surface was searched with the potential PET-MAD-S 1.6, learned from r²SCAN without spin, with D3(BJ) added, in 144 to 480 relaxations from random starts, short hot dynamics, ligands placed anew and hops of anions. Only forms in which every ligand is whole and bonded to the reacting atom, and no other metal atom has moved by over 1.6 Å, were counted. Those counts include a deeper search, from new starts and with more moves of anions, for the surface without its Al atom and 3 F. For the surface without its Al atom and 3 F, with its other metal atoms free to change sites, DFT also relaxed a form that was found from another start. The vacancy was also searched without the limit on moves. More starts were then made from these states' forms and their relatives' (with other ligands, or more or fewer, on this slab or a like one), and most were first relaxed and ranked with a second learned potential. Such a start led DFT to the given form of [the surface without its Al atom and 3 F, with its other metal atoms free to change sites]. This record's counts and times leave out that ranking, and the starts that weren't kept. Molecules' shapes and spins were searched with the learned potential OrbMol-v2. DFT relaxed the lowest one or few of each, and its own lowest is given. A lower form may exist.", "crystal": "The bulk crystal is AlF₃ in the space group R-3c, relaxed in r²SCAN+rVV10, with a 5×5×5 mesh of k-points."}, "known_errors": ["This sort of step hasn't been checked against measurements on surfaces.", "A search with twice the effort and another seed led DFT to a form of one of the changed surfaces over 0.1 eV lower in 11 of 46 repeated cases (by up to 1.33 eV). Those repeats were made without any deeper search. On halides, slabs with 1.5 to 2.1 times the atoms changed 12 cases' energies by 0.076 eV on average (2.1% of their mean size), and by at most 0.22. VASP, on the same structures and where it found the same total moments, changed 26 cases' energies by 0.035 eV on average (1.3% of their mean size), and by at most 0.18. A finer k-mesh changed 24 cases' energies by 0.007 eV on average (0.2% of their mean size), and by at most 0.08.", "With two or more ligands on the atom, one search alone can miss a far lower form. ", "Molecules and crystals passed our check of the changes between like cases, against measured or tabulated enthalpies, which include the vibrations that these energies lack. r²SCAN+rVV10's mean errors, with their shares of the enthalpies' mean size, were 0.17 eV (5%) for 19 sublimations of halides, 0.10 eV (9%) for 13 gaseous dimers and adducts, 0.31 eV (33%) for 9 gas reactions that each exchange two to four F for Cl (half of it from InF₃ alone) and 0.33 eV (35%) for 4 reactions that form gaseous acetylacetonates. In the first two groups its values mostly lie above the enthalpies. On r²SCAN+rVV10's structures the four shares were 4, 8, 50 and 52% in HSE06-D3(BJ); 11, 10, 39 and 46% in rev-vdW-DF2; 43, 42, 41 and 53% in RPBE; 4, 5, 35 and 24% in ωB97M-V.", "Energies are electronic ones, extrapolated to no smearing, with no zero-point, thermal or entropy terms and no spin–orbit coupling. They hold for this slab and coverage, and the slab's size wasn't varied for this case.", "These are differences between minima. No barrier was calculated, nor any decomposition of the ligands, and each gas is the one written molecule, though some would condense or form larger ones."], "values": [{"quantity": "energy to take up the last ligand", "definition": "[the starting surface] + NMe₃ → [the surface with 1 NMe₃ on its Al atom]", "eV": {"r²SCAN+rVV10": -1.72, "HSE06-D3(BJ)": -1.54, "rev-vdW-DF2": -1.48, "RPBE": -0.35, "ωB97M-V": -1.72}, "agreement": "The 4 methods with dispersion agree on the sign, and span 0.24 eV, or 14% of r²SCAN+rVV10's value. RPBE, without dispersion, has the same sign as r²SCAN+rVV10."}, {"quantity": "energy for the atom to leave with its ligands", "definition": "[the surface with 1 NMe₃ on its Al atom] → [the surface without its Al atom and 3 F] + AlF₃(NMe₃)", "eV": {"r²SCAN+rVV10": 5.36, "HSE06-D3(BJ)": 4.84, "rev-vdW-DF2": 4.39, "RPBE": 2.17, "ωB97M-V": 5.18}, "agreement": "The 4 methods with dispersion agree on the sign, and span 0.97 eV, or 18% of r²SCAN+rVV10's value. RPBE, without dispersion, has the same sign as r²SCAN+rVV10."}, {"quantity": "energy for the atom to leave as its plain halide", "definition": "[the starting surface] → [the surface without its Al atom and 3 F] + AlF₃", "eV": {"r²SCAN+rVV10": 5.76, "HSE06-D3(BJ)": 5.3, "rev-vdW-DF2": 4.82, "RPBE": 3.32, "ωB97M-V": 5.52}, "agreement": "The 4 methods with dispersion agree on the sign, and span 0.94 eV, or 16% of r²SCAN+rVV10's value. RPBE, without dispersion, has the same sign as r²SCAN+rVV10."}, {"quantity": "energy of the whole removal from this site", "definition": "[the starting surface] + NMe₃ → [the surface without its Al atom and 3 F] + AlF₃(NMe₃)", "eV": {"r²SCAN+rVV10": 3.63, "HSE06-D3(BJ)": 3.3, "rev-vdW-DF2": 2.91, "RPBE": 1.82, "ωB97M-V": 3.46}, "agreement": "The 4 methods with dispersion agree on the sign, and span 0.72 eV, or 20% of r²SCAN+rVV10's value. RPBE, without dispersion, has the same sign as r²SCAN+rVV10."}, {"quantity": "energy of the vacancy's healing", "definition": "[the surface without its Al atom and 3 F] → [the surface without its Al atom and 3 F, with its other metal atoms free to change sites]", "eV": {"r²SCAN+rVV10": -0.78, "HSE06-D3(BJ)": -0.61, "rev-vdW-DF2": -0.77, "RPBE": -0.86, "ωB97M-V": -0.8}, "agreement": "The 4 methods with dispersion agree on the sign, and span 0.19 eV, or 24% of r²SCAN+rVV10's value. RPBE, without dispersion, has the same sign as r²SCAN+rVV10."}, {"quantity": "energy of the whole removal from the bulk crystal", "definition": "[one Al atom's share of the bulk crystal] + NMe₃ → AlF₃(NMe₃)", "eV": {"r²SCAN+rVV10": 1.31, "HSE06-D3(BJ)": 1.13, "rev-vdW-DF2": 0.93, "RPBE": 0.31, "ωB97M-V": 1.19}, "agreement": "The 4 methods with dispersion agree on the sign, and span 0.38 eV, or 29% of r²SCAN+rVV10's value. RPBE, without dispersion, has the same sign as r²SCAN+rVV10."}], "notes": ["In the search for the surface with 1 NMe₃ on its Al atom, the learned potential met a form 0.34 eV below its own lowest, in which a ligand was no longer bonded to the reacting atom, and which DFT didn't calculate. That form was passed over, so the state may be metastable.", "With 1 NMe₃, 1 of the surface's own F has gone to a new site, and that state's energy includes this, on which the methods can differ much.", "The energies of leaving and removal are to the vacancy at the atom's own site. Adding the energy of healing gives them once its neighbours have moved."], "states": {"about": "All of these are r²SCAN+rVV10's, unless a key names another method. An atom's number is its place in the cell, and a bonded neighbour is any atom within about 1.3 times the sum of the covalent radii. A slab's gap and edges are those of the whole thin slab at its k-points, surface states and underside included, so they aren't the material's own. Where a molecule has no bound empty level, its LUMO is a state of its box. The dipole is the whole cell's, and is positive where its positive end is on top. Numbers differ from state to state. Positions are those of the reacting atom, its ligands and their bonded neighbours, or of the atoms around a vacancy, with the vacuum along +z.", "each": [{"state": "the starting surface", "formula": "Al₄₈F₁₄₄", "bonded_neighbours_Å": {"Al18": "F178 1.66, F65 1.84, F117 1.84, F105 1.85, F104 1.86, F61 1.90"}, "bonds_that_tie_it_to_the_surface_Å": {"Al18": [1.84, 1.84, 1.85, 1.86, 1.9]}, "bader_charges_e": {"Al18": 2.66}, "gap_eV": {"r²SCAN+rVV10": 6.76, "HSE06-D3(BJ)": 8.2}, "band_edges_from_the_vacuum_eV": {"r²SCAN+rVV10": {"highest_filled": -10.18, "lowest_empty": -3.42}, "HSE06-D3(BJ)": {"highest_filled": -11.37, "lowest_empty": -3.17}}, "dipole_e_Å": 0.0, "positions_Å": "Al18 10.82 0.39 14.92; F61 11.07 0.01 13.07; F65 12.62 0.09 15.10; F104 11.20 2.14 14.41; F105 9.06 0.62 14.42; F117 10.52 -1.41 15.13; F178 10.53 0.81 16.50"}, {"state": "the surface with 1 NMe₃ on its Al atom", "formula": "Al₄₈C₃H₉NF₁₄₄", "other_starts_relaxed_by_dft_lie_higher_by_eV": [0.02, 0.23], "bonded_neighbours_Å": {"Al18": "F117 1.74, F65 1.83, F105 1.84, F104 1.84, F61 1.85, N193 2.04"}, "bonds_that_tie_it_to_the_surface_Å": {"Al18": [1.74, 1.83, 1.84, 1.84, 1.85]}, "ligands'_bonds_to_metal_atoms_Å": ["NMe₃: N193–Al18 2.04"], "rise_from_its_starting_place_Å": 0.0, "bader_charges_e": {"Al18": 2.64, "N193": -1.2, "sum over the ligands": 0.09}, "gap_eV": {"r²SCAN+rVV10": 6.11, "HSE06-D3(BJ)": 7.5}, "band_edges_from_the_vacuum_eV": {"r²SCAN+rVV10": {"highest_filled": -8.65, "lowest_empty": -2.55}, "HSE06-D3(BJ)": {"highest_filled": -9.79, "lowest_empty": -2.29}}, "dipole_e_Å": 0.99, "positions_Å": "Al18 10.84 0.34 14.92; F61 11.07 0.14 13.09; F65 12.64 0.09 15.09; F104 11.19 2.13 14.69; F105 9.07 0.70 14.60; F117 10.46 -1.35 15.00; N193 10.64 0.49 16.94; C194 9.27 0.07 17.37; C195 11.60 -0.45 17.62; C196 10.88 1.85 17.49; H197 9.03 -0.92 16.97; H198 8.54 0.82 17.04; H199 9.22 0.03 18.46; H200 11.38 -0.44 18.69; H201 12.61 -0.10 17.46; H202 11.49 -1.46 17.24; H203 10.82 1.83 18.58; H204 10.12 2.54 17.12; H205 11.88 2.19 17.21"}, {"state": "NMe₃", "formula": "C₃H₉N", "bader_charges_e": {"N1": -1.03}}, {"state": "the surface without its Al atom and 3 F", "formula": "Al₄₇F₁₄₁", "other_starts_relaxed_by_dft_lie_higher_by_eV": [0.15, 0.2, 0.44], "bonded_neighbours_Å": {"F102": "Al17 1.64", "F60": "Al3 1.68", "F101": "Al16 1.64", "F114": "Al28 1.64", "F64": "Al46 1.64", "Al28": "F114 1.64, F96 1.77, F78 1.77, F134 1.78, F180 1.89", "Al16": "F101 1.64, F174 1.75, F99 1.76, F98 1.80, F100 1.91", "Al35": "F90 1.72, F100 1.73, F103 1.73, F145 1.81, F176 1.81"}, "gap_eV": {"r²SCAN+rVV10": 6.41, "HSE06-D3(BJ)": 7.8}, "dipole_e_Å": 0.45, "positions_Å": "Al16 10.98 3.91 14.67; Al28 10.68 -3.07 14.68; Al35 7.49 3.81 14.68; F60 11.13 -0.07 12.99; F64 13.54 -0.17 16.00; F101 11.34 2.49 15.40; F102 8.86 0.47 15.27; F114 10.93 -2.30 16.10"}, {"state": "AlF₃(NMe₃)", "formula": "AlC₃H₉NF₃", "bonded_neighbours_Å": {"Al1": "F3 1.66, F4 1.66, F2 1.66, N5 1.98"}, "bader_charges_e": {"Al1": 2.59, "F2": -0.88, "F3": -0.88, "F4": -0.88, "N5": -1.21}, "homo_lumo_gap_eV": {"r²SCAN+rVV10": 7.88, "HSE06-D3(BJ)": 8.35}, "positions_Å": "Al1 8.38 9.76 8.84; F2 9.58 9.20 9.85; F3 6.91 10.06 9.56; F4 8.85 10.83 7.67; N5 7.98 8.15 7.77; C6 7.53 7.06 8.67; C7 9.20 7.73 7.05; C8 6.90 8.47 6.80; H9 7.30 6.16 8.10; H10 8.32 6.85 9.39; H11 6.64 7.39 9.21; H12 9.00 6.84 6.45; H13 9.52 8.55 6.40; H14 9.98 7.52 7.77; H15 6.67 7.59 6.20; H16 7.24 9.28 6.16; H17 6.02 8.79 7.35"}, {"state": "AlF₃", "formula": "AlF₃", "bonded_neighbours_Å": {"Al1": "F4 1.63, F3 1.63, F2 1.63"}, "bader_charges_e": {"Al1": 2.6, "F4": -0.87}}, {"state": "the surface without its Al atom and 3 F, with its other metal atoms free to change sites", "formula": "Al₄₇F₁₄₁", "other_starts_relaxed_by_dft_lie_higher_by_eV": [0.31, 0.48, 0.61, 0.78, 0.84], "bonded_neighbours_Å": {"F64": "Al46 1.63", "Al46": "F64 1.63, F144 1.77, F167 1.80, F103 1.81, F60 1.89", "F103": "Al16 1.78, Al46 1.81", "F60": "Al3 1.78, Al46 1.89", "F115": "Al28 1.64", "Al47": "F173 1.66, F157 1.76, F78 1.77, F164 1.79, F169 1.84", "Al17": "F149 1.77, F105 1.78, F104 1.82, F143 1.90, F136 1.93, F150 1.97", "Al34": "F177 1.63, F175 1.81, F162 1.82, F180 1.83, F149 1.84"}, "gap_eV": {"r²SCAN+rVV10": 6.68, "HSE06-D3(BJ)": 8.1}, "dipole_e_Å": 0.27}]}, "run_times": ["r²SCAN+rVV10 relaxation in our DFT code, with the learned potential PET-MAD choosing the steps, 14 runs (188 to 205 atoms): 61 to 596 s each on 16 vCPUs (AMD EPYC, AMD EPYC 9755, Intel Xeon).", "r²SCAN+rVV10 single point in our DFT code, with a search for lower electronic states, 14 runs (188 to 205 atoms): 74 to 236 s each on 16 vCPUs (AMD EPYC, AMD EPYC 9755, Intel Xeon, Intel Xeon 6975P-C).", "search for low forms with the learned potential PET-MAD and D3(BJ), 5 runs (188 to 205 atoms): 2,043 to 5,615 s each on 16 vCPUs (AMD EPYC, Intel Xeon).", "search for low forms with the learned potential PET-MAD and D3(BJ) (192 atoms): 3,108 s on 32 vCPUs (Intel Xeon).", "rev-vdW-DF2 single point in our DFT code, with a search for lower electronic states, 4 runs (188 to 205 atoms): 55 to 153 s each on 16 vCPUs (AMD EPYC, AMD EPYC 9755, Intel Xeon 6975P-C).", "RPBE single point in our DFT code, with a search for lower electronic states, 4 runs (188 to 205 atoms): 40 to 156 s each on 16 vCPUs (AMD EPYC, AMD EPYC 9755, Intel Xeon).", "HSE06-D3(BJ) single point in our DFT code, with a search for lower electronic states (192 atoms): 16 s on one H200.", "ωB97M-V single point in our DFT code, with a search for lower electronic states (192 atoms): 45 s on one H200.", "HSE06-D3(BJ) single point in our DFT code, with a search for lower electronic states, 3 runs (188 to 205 atoms): 20 to 25 s each on one H100.", "ωB97M-V single point in our DFT code, with a search for lower electronic states, 3 runs (188 to 205 atoms): 45 to 59 s each on one H100.", "search for a molecule's low forms with the learned potential OrbMol-v2, 3 runs (4 to 17 atoms): 15 to 41 s each on 8 vCPUs (AMD EPYC).", "r²SCAN+rVV10 relaxation of a molecule in our DFT code, with the learned potential OrbMol-v2 choosing the steps, 3 runs (4 to 17 atoms): 13 to 38 s each on 16 vCPUs (AMD EPYC, Intel Xeon).", "r²SCAN+rVV10 single point of a molecule in our DFT code, with a search for lower electronic states, 3 runs (4 to 17 atoms): 29 to 72 s each on 8 vCPUs (AMD EPYC).", "rev-vdW-DF2 single point of a molecule in our DFT code, with a search for lower electronic states, 3 runs (4 to 17 atoms): 18 to 60 s each on 8 vCPUs (AMD EPYC, Intel Xeon).", "RPBE single point of a molecule in our DFT code, with a search for lower electronic states, 3 runs (4 to 17 atoms): 10 to 36 s each on 8 vCPUs (AMD EPYC, Intel Xeon).", "HSE06-D3(BJ) single point of a molecule in our DFT code, with a search for lower electronic states, 2 runs (4 to 13 atoms): 20 to 30 s each on 8 vCPUs (AMD EPYC).", "ωB97M-V single point of a molecule in our DFT code, with a search for lower electronic states, 2 runs (4 to 13 atoms): 63 to 89 s each on 8 vCPUs (AMD EPYC).", "HSE06-D3(BJ) single point of a molecule in our DFT code, with a search for lower electronic states (17 atoms): 10 s on one H100.", "ωB97M-V single point of a molecule in our DFT code, with a search for lower electronic states (17 atoms): 15 s on one H100.", "r²SCAN+rVV10 single point of the bulk crystal in our DFT code, with a search for lower electronic states (8 atoms): 4 s on 16 vCPUs (AMD EPYC).", "rev-vdW-DF2 single point of the bulk crystal in our DFT code, with a search for lower electronic states (8 atoms): 4 s on 16 vCPUs (AMD EPYC).", "RPBE single point of the bulk crystal in our DFT code, with a search for lower electronic states (8 atoms): 3 s on 16 vCPUs (AMD EPYC).", "HSE06-D3(BJ) single point of the bulk crystal in our DFT code, with a search for lower electronic states (8 atoms): 42 s on 16 vCPUs (AMD EPYC).", "ωB97M-V single point of the bulk crystal in our DFT code, with a search for lower electronic states (8 atoms): 23 s on one H200."]}